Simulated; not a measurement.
{"formula": "Fe5Pt6Al", "space_group": "Cmmm", "property": "Bader charges", "method": {"name": "r²SCAN, with Bader's analysis of the density", "program": "our DFT code", "known_error": "In our tests on over 100 crystals, our DFT code's and VASP's mean charges of an element differed by 0.01 e in the median, and by about 0.3 e at most, in perchlorates, where our DFT code's match a calculation with all the electrons."}, "notes": ["Sites are numbered by element in the order of the structure's list, and are given only where an element's atoms differ by 0.05 e or more.", "A Bader charge is not an oxidation state: in a salt it's usually smaller, and in an alloy it also counts how the atoms share the space.", "Our own script averages the atoms' charges, and gives any maximum of the density on a bond between two like atoms of a non-metal or metalloid to those atoms.", "Electrons between the atoms, as in an electride, count as an atom's unless the density has a maximum there.", "The values leave out spin–orbit coupling.", "The remaining notes are on the crystal's structure and ground state.", "r²SCAN puts the magnetic metals Cr, Fe and Co too low in energy beside many of their compounds, so one that has been made can seem unstable, most of all where that element is among its competing phases.", "r²SCAN can give a metal moments that are too large, or that the real one lacks, and can choose the wrong order."], "structure": {"cell": {"a": 3.899, "b": 11.724, "c": 7.337}, "sites": [["Fe", "2a", 0, 0, 0], ["Fe", "4i", 0, 0.3369, 0], ["Fe", "4j", 0, 0.3238, 0.5], ["Pt", "4l", 0, 0.5, 0.264], ["Pt", "8n", 0, 0.1667, 0.246], ["Al", "2d", 0, 0, 0.5]], "relaxed_in": "r²SCAN", "starting_structure": "a calculated one from the Alexandria database"}, "values": {"mean_charges_e": {"Fe": 0.76, "Pt": -0.99, "Al": 2.13}, "charges_of_unlike_sites_e": {"Fe1": 0.75, "Fe2": 0.8, "Fe3": 0.73, "Pt1": -1.14, "Pt2": -0.91}, "mean_basin_volumes_Å3": {"Fe": 10.1, "Pt": 18.7, "Al": 5.1}}, "ground_state": {"method": "r²SCAN", "program": "our DFT code", "energy_above_hull_meV_per_atom": 6, "magnetic_order": "ferromagnetic"}, "run_times": {"this_property": ["Our DFT code, r²SCAN single point with Bader charges (12 atoms, 540 k-points, spin-polarised): 62 s on 16 vCPUs (AMD EPYC)."]}}